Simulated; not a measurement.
{"formula": "AlP", "space_group": "F-43m", "property": "a dopant's or impurity's charge states, levels and formation energy", "of": {"defect": "Ge on P's site"}, "series": ["Guests on P's site in AlP (F-43m)", "Ge on P's site in different crystals"], "results": {"r²SCAN": {"method": {"name": "r²SCAN supercell at one k-point, searched from several starting structures in PBEsol, corrected for its size, and set against HSE06's band edges, with the energies of the states that are stable or nearly so from a larger supercell of 128 atoms", "program": "VASP 6.6.1 for the supercells and the alignment of the band edges, and our DFT code for the host's permittivities, gap in HSE06 and competing phases, with our own scripts for the search, the relaxations and the size correction", "known_error": "As it's run here, 23 levels of single acceptors were 0.20 eV from measured ones on average, or 48% of their mean depth, and mostly too deep. It gave no value for 1 more, which may be the harder ones. The tests of the method as it's run here weren't blind: the calculation, and our rules for which values count, were refined after results on those cases had been seen, though nothing was fitted to them. With earlier builds and no larger supercell, a blind test missed our pass mark on 15 acceptors, whose depths were 0.20 eV from measured ones on average (75% of the mean depth), and mostly too large. Formation energies were checked only for 8 interstitial 3d metals in Si, and were 0.43 eV (16%) from measured ones on average, and mostly too low.", "formation_energies": "They are VASP's, all lowered by 0.03 eV, which is our DFT code's difference from it on single points at a charge of −1, each with its own elements. That is because VASP's PAW files here are lighter."}, "values": {"host_band_gap_in_HSE06_eV": 2.28, "stable_charges": [1, 0, -1], "transition_levels": [{"charges": "+1/0", "above_valence_band_eV": 0.41, "below_conduction_band_eV": 1.87}, {"charges": "0/-1", "above_valence_band_eV": 0.97, "below_conduction_band_eV": 1.31}], "formation_energy_with_fermi_level_at_valence_band_top_eV": {"+1": 0.86, "0": 1.27, "-1": 2.24}, "formation_energy_with_fermi_level_in_mid_gap_eV": 1.1, "growth_for_these_energies": {"favours_the_defect": "most", "chemical_potentials_from_elements_at_0_K_eV": {"Ge": 0.0, "P": -1.49}, "in_equilibrium_with": ["elemental Al", "elemental Ge"]}, "unpaired_electrons": {"+1": null, "0": 1, "-1": 0}}, "bader_charges": {"method": "Bader's partition of r²SCAN's density in our DFT code, on VASP's structures and spins, in units of e. They are usually much smaller than formal charges.", "by_the_cell's_charge": {"+1": {"guest": -1.58, "atom_that_it_replaces": -2.21, "nearest_neighbours": [{"element": "Al", "count": 4, "mean_charge": 2.11, "in_the_perfect_crystal": 2.21}]}, "0": {"guest": -2.02, "atom_that_it_replaces": -2.21, "nearest_neighbours": [{"element": "Al", "count": 4, "mean_charge": 2.13, "in_the_perfect_crystal": 2.21}]}, "−1": {"guest": -2.44, "atom_that_it_replaces": -2.21, "nearest_neighbours": [{"element": "Al", "count": 4, "mean_charge": 2.14, "in_the_perfect_crystal": 2.21}]}}}, "second_code": {"method": "Our DFT code repeated the stable states in r²SCAN as single points on VASP's structures and spins, with its own PAW files and its own energies of the elements. It then searched each for a lower electronic state, with the spin free and the atoms held. The structures, the band edges, any change in a larger supercell and any hydrogen-like estimate are taken from the first calculation, so those aren't checked.", "levels_above_valence_band": {"(+1/0)": {"VASP_eV": 0.41, "dft_eV": 0.4, "difference_as_percent_of_the_gap": -0.5}, "(0/−1)": {"VASP_eV": 0.97, "dft_eV": 0.95, "difference_as_percent_of_the_gap": -0.8}}, "formation_energy_from_the_elements_in_mid_gap": {"VASP_eV": 2.62, "dft_eV": 2.59, "difference_as_percent": -1.2}, "search_by_charge": {"+1": "It found no state more than 0.05 eV lower.", "0": "It found no state more than 0.05 eV lower.", "−1": "It found no state more than 0.05 eV lower."}}, "g0w0": {"method": "Our DFT code ran G₀W₀ from r²SCAN, without spin–orbit coupling, on the host's own cell, with a k-mesh of 4×4×4, and on the defect's closed shells, with the supercell's 54 sites and one k-point. A closed shell's quasiparticle gives the level with the atoms held, and our own code corrects that for the cell's size, taking its charge as a point. VASP's energy of the relaxation that follows is added where an electron leaves, and subtracted where one arrives. A level that takes several electrons at once is the mean of its steps. These levels weren't converged in the cell's size or checked against measurements, and a d or f level can depend strongly on the functional from which G₀W₀ starts.", "host's_gap_eV": 2.67, "levels": {"(0/−1)": {"r²SCAN's_level_as_percent_of_HSE06's_gap": 43, "G₀W₀'s_level_above_its_valence_band_eV": 1.02, "as_percent_of_its_gap": 38, "steps": [{"from_charge": -1, "to_charge": 0, "G₀W₀'s_level_with_the_atoms_held_eV": 0.85, "r²SCAN's_relaxation_energy_eV": 0.27, "change_in_a_larger_supercell_eV": -0.1}]}}}}, "HSE06": {"method": {"name": "HSE06 supercell at one k-point, with the atoms relaxed from where r²SCAN left them after a search in PBEsol, and corrected for its size, with r²SCAN's changes of energy in a larger supercell of 128 atoms", "program": "Our DFT code, after the semilocal runs in VASP 6.6.1, with our own scripts for the search, the relaxations and the size correction", "known_error": "As it's run here, 22 levels of single acceptors were 0.12 eV from measured ones on average, or 29% of their mean depth. It gave no value for 2 more, which may be the harder ones. The tests of the method as it's run here weren't blind: the calculation, and our rules for which values count, were refined after results on those cases had been seen, though nothing was fitted to them."}, "values": {"host_band_gap_eV": 2.28, "stable_charges": [1, 0, -1], "transition_levels": [{"charges": "+1/0", "above_valence_band_eV": 0.33, "below_conduction_band_eV": 1.95}, {"charges": "0/-1", "above_valence_band_eV": 0.87, "below_conduction_band_eV": 1.42}], "capture_of_a_carrier": {"charge_before": 0, "captures": "electron", "zero_phonon_line_eV": 1.42, "relaxation_energy_eV": 0.41, "mean_phonon_energy_meV": 43, "huang_rhys_factor": 9.5, "classical_barrier_to_nonradiative_capture_eV": 0.62, "emission_peak_if_radiative_eV": 1.01, "emission_width_at_300_K_eV": 0.38}}}, "DD-RSH-CAM": {"method": {"name": "DD-RSH-CAM supercell at one k-point, with the atoms relaxed from where r²SCAN left them after a search in PBEsol, and corrected for its size, with r²SCAN's changes of energy in a larger supercell of 128 atoms", "program": "Our DFT code, after the semilocal runs in VASP 6.6.1, with our own scripts for the search, the relaxations and the size correction", "known_error": "As it's run here, 20 levels of single acceptors were 0.53 eV from measured ones on average, or 122% of their mean depth, and mostly too deep. We count that as a miss. It gave no value for 4 more, which may be the harder ones. The tests of the method as it's run here weren't blind: the calculation, and our rules for which values count, were refined after results on those cases had been seen, though nothing was fitted to them."}, "values": {"host_band_gap_eV": 2.49, "stable_charges": [1, 0, -1], "transition_levels": [{"charges": "+1/0", "above_valence_band_eV": 0.47, "below_conduction_band_eV": 2.02}, {"charges": "0/-1", "above_valence_band_eV": 1.01}]}}}, "formation_energy_from_the_elements_in_mid_gap": {"about": "The guest comes from its element at 0 K, and any atom that it replaces returns to its own, so no compound limits their chemical potentials. The Fermi level is in the middle of HSE06's gap, and each method has its own lowest charge there. The elements have r²SCAN's structures and magnetic orders in each method, but for weak moments and moves worth under 0.05 eV, and any change that r²SCAN found in a larger supercell is added in each. Unless it's noted otherwise, the r²SCAN and rev-vdW-DF2 values are VASP's, shifted by our DFT code's difference from it on single points in r²SCAN. The HSE06 value comes from the same code and supercells as its levels, with no dispersion forces. The rev-vdW-DF2 value comes from single points in VASP on r²SCAN's structures and spins, at each charge within 0.5 eV of the lowest in r²SCAN. HSE06's and rev-vdW-DF2's formation energies haven't been checked against measurements.", "r²SCAN": {"program": "VASP, shifted towards our DFT code", "charge": -1, "energy_eV": 2.59}, "HSE06": {"program": "our DFT code", "charge": -1, "energy_eV": 2.57, "by_charge_with_fermi_level_at_valence_band_top_eV": {"+1": 2.51, "0": 2.84, "−1": 3.71}}, "rev-vdW-DF2": {"program": "VASP, shifted towards our DFT code", "charge": -1, "energy_eV": 2.4}, "agreement": {"on_the_sign": "they agree", "spread_eV": 0.19, "spread_as_percent_of_the_mean_size": 8}}, "explaining_quantities": {"about": "These are for the first supercell, and the charges that came out stable, except those whose energy is only an estimate. Each functional relaxes from the last one's structure, and stops once it's predicted to gain under 8 meV more (16 in r²SCAN, after its first step), so distances may be a few hundredths of an Å off its own minimum, or still the last one's. One k-point can split bonds that should be equal, by as much as 6% for a soft centre in a narrow gap, and so a splitting of that size doesn't show a real distortion. A guest's move off its site may be false too. Orbitals are Kohn–Sham ones at the supercell's one k-point, which misses the band edges, and count from that functional's own valence-band top with no correction for the cell's charge, so they aren't transition levels. The nearest atoms needn't all be bonded.", "host_band_edges_on_r²SCAN's_structure_with_the_mean_potentials_aligned": {"r²SCAN": {"valence_band_top_eV": 0.0, "conduction_band_bottom_eV": 1.93}, "HSE06": {"valence_band_top_eV": -0.3, "conduction_band_bottom_eV": 1.98}}, "host_static_permittivity_in_r²SCAN_principal_values": [9.5, 9.5, 9.5], "r²SCAN": {"moments_and_shares": "within VASP's atomic spheres", "nearest_atoms_of_the_replaced_atom_Å": {"Al": [2.37, 2.37, 2.37, 2.37]}, "by_charge": {"+1": {"is_settled": false, "no_atom_moved_in_this_functional": true, "nearest_atoms_Å": {"Al": [2.45, 2.49, 2.57, 2.57]}, "guest_off_its_site_Å": 0.09, "largest_move_of_a_host_atom_Å": 0.16, "the_cell's_moment_μB": 2, "moment_on_the_guest_μB": 0.44, "highest_filled_orbital": {"eV": 0.01, "percent_on_the_guest": 15}, "lowest_empty_orbital": {"eV": 0.4, "percent_on_the_guest": 44}}, "0": {"no_atom_moved_in_this_functional": true, "nearest_atoms_Å": {"Al": [2.41, 2.41, 2.49, 2.49]}, "guest_off_its_site_Å": 0.08, "largest_move_of_a_host_atom_Å": 0.11, "the_cell's_moment_μB": 1, "moment_on_the_guest_μB": 0.22, "highest_filled_orbital": {"eV": 0.13, "percent_on_the_guest": 24}, "lowest_empty_orbital": {"eV": 0.76, "percent_on_the_guest": 42}}, "-1": {"no_atom_moved_in_this_functional": true, "nearest_atoms_Å": {"Al": [2.38, 2.38, 2.39, 2.39]}, "guest_off_its_site_Å": 0.02, "largest_move_of_a_host_atom_Å": 0.02, "the_cell's_moment_μB": 0, "highest_filled_orbital": {"eV": 0.51, "percent_on_the_guest": 37}, "lowest_empty_orbital": {"eV": 2.55, "percent_on_the_guest": 2}}}}, "HSE06": {"moments_and_shares": "Hirshfeld's and Voronoi's, in our DFT code", "nearest_atoms_of_the_replaced_atom_Å": {"Al": [2.37, 2.37, 2.37, 2.37]}, "by_charge": {"+1": {"nearest_atoms_Å": {"Al": [2.46, 2.52, 2.62, 2.62]}, "guest_off_its_site_Å": 0.11, "largest_move_of_a_host_atom_Å": 0.19, "the_cell's_moment_μB": 2, "moment_on_the_guest_μB": 0.77, "highest_filled_orbital": {"eV": 0.0, "percent_on_the_guest": 14}, "lowest_empty_orbital": {"eV": 0.91, "percent_on_the_guest": 34}}, "0": {"nearest_atoms_Å": {"Al": [2.41, 2.41, 2.51, 2.51]}, "guest_off_its_site_Å": 0.1, "largest_move_of_a_host_atom_Å": 0.13, "the_cell's_moment_μB": 1, "moment_on_the_guest_μB": 0.37, "highest_filled_orbital": {"eV": 0.14, "percent_on_the_guest": 29}, "lowest_empty_orbital": {"eV": 1.24, "percent_on_the_guest": 33}}, "-1": {"no_atom_moved_in_this_functional": true, "nearest_atoms_Å": {"Al": [2.38, 2.38, 2.39, 2.39]}, "guest_off_its_site_Å": 0.02, "largest_move_of_a_host_atom_Å": 0.02, "the_cell's_moment_μB": 0, "highest_filled_orbital": {"eV": 0.46, "percent_on_the_guest": 27}, "lowest_empty_orbital": {"eV": 2.92, "percent_on_the_guest": 1}}}}, "DD-RSH-CAM": {"moments_and_shares": "Hirshfeld's and Voronoi's, in our DFT code", "nearest_atoms_of_the_replaced_atom_Å": {"Al": [2.37, 2.37, 2.37, 2.37]}, "by_charge": {"+1": {"nearest_atoms_Å": {"Al": [2.47, 2.52, 2.62, 2.63]}, "guest_off_its_site_Å": 0.11, "largest_move_of_a_host_atom_Å": 0.2, "the_cell's_moment_μB": 2, "moment_on_the_guest_μB": 0.76, "highest_filled_orbital": {"eV": 0.01, "percent_on_the_guest": 15}, "lowest_empty_orbital": {"eV": 1.15, "percent_on_the_guest": 34}}, "0": {"nearest_atoms_Å": {"Al": [2.42, 2.42, 2.52, 2.52]}, "guest_off_its_site_Å": 0.1, "largest_move_of_a_host_atom_Å": 0.13, "the_cell's_moment_μB": 1, "moment_on_the_guest_μB": 0.37, "highest_filled_orbital": {"eV": 0.18, "percent_on_the_guest": 29}, "lowest_empty_orbital": {"eV": 1.5, "percent_on_the_guest": 32}}, "-1": {"no_atom_moved_in_this_functional": true, "nearest_atoms_Å": {"Al": [2.38, 2.38, 2.39, 2.39]}, "guest_off_its_site_Å": 0.02, "largest_move_of_a_host_atom_Å": 0.02, "the_cell's_moment_μB": 0, "highest_filled_orbital": {"eV": 0.46, "percent_on_the_guest": 27}, "lowest_empty_orbital": {"eV": 3.13, "percent_on_the_guest": 1}}}}}, "structure": {"host": {"relaxed_in": "r²SCAN", "relaxed_by": "our DFT code", "cell": {"a": 5.478}, "sites": [["Al", "4a", 0, 0, 0], ["P", "4c", 0.25, 0.25, 0.25]], "starting_structure": "a measured one from the Crystallography Open Database"}, "defect_in_r²SCAN": {"supercell_vectors_Å": [[-8.218, 0.0, 8.218], [0.0, 8.218, 8.218], [-8.218, 8.218, 0.0]], "the_16_nearest_atoms_from_the_guest_by_charge_Å": {"+1, not settled": [["Al", 1.45, -1.32, 1.46], ["Al", -1.5, -1.3, -1.51], ["Al", 1.42, 1.54, -1.49], ["Al", -1.49, 1.54, 1.43], ["P", 2.73, -2.67, -0.01], ["P", -0.02, -2.67, 2.74], ["P", -2.77, -2.66, -0.02], ["P", -0.02, -2.66, -2.77], ["P", 2.73, 0.04, -2.77], ["P", -2.77, 0.04, 2.73], ["P", 2.76, 0.1, 2.77], ["P", 2.72, 2.82, 0.0], ["P", 0.0, 2.82, 2.73], ["P", -2.78, 2.83, -0.05], ["P", -0.05, 2.83, -2.78], ["P", -2.81, 0.12, -2.81]], "0": [["Al", -1.41, -1.34, -1.42], ["Al", 1.41, -1.33, 1.42], ["Al", -1.37, 1.56, 1.37], ["Al", 1.37, 1.56, -1.38], ["P", -2.72, 0.09, 2.72], ["P", 2.76, -2.68, 0.0], ["P", 0.0, -2.68, 2.76], ["P", 2.72, 0.09, -2.72], ["P", -2.76, -2.68, 0.0], ["P", 0.0, -2.68, -2.76], ["P", -2.75, 0.07, -2.76], ["P", 2.76, 0.07, 2.76], ["P", -2.75, 2.85, -0.02], ["P", 2.75, 2.84, 0.02], ["P", 0.03, 2.85, 2.76], ["P", -0.02, 2.85, -2.76]], "-1": [["Al", -1.38, 1.36, 1.39], ["Al", 1.39, 1.36, -1.38], ["Al", -1.37, -1.39, -1.37], ["Al", 1.37, -1.39, 1.37], ["P", 0.01, 2.74, -2.75], ["P", -2.75, 2.74, 0.01], ["P", -2.74, -0.03, -2.74], ["P", -0.01, 2.74, 2.75], ["P", 2.75, 2.74, -0.01], ["P", 2.75, -0.02, 2.75], ["P", 2.76, -0.01, -2.75], ["P", -2.76, -0.01, 2.76], ["P", -0.01, -2.76, -2.75], ["P", 0.01, -2.76, 2.75], ["P", 2.75, -2.76, 0.01], ["P", -2.75, -2.76, 0.0]]}}}, "notes": {"on all the methods": ["Charges from +3 to −1 were calculated, in a supercell of 54 atoms whose images lie 11.6 Å apart. There, at one mean-value k-point, away from Γ, VASP relaxed 31 defect structures with PBEsol, and then, with r²SCAN, the best at each charge that the defect held. A relaxation stops, often at its first step in the second functional, once it is predicted to gain under 4 meV more in the first or 8 meV in the second (16 after its first step), and that gain is counted. One that runs out of steps may have up to 50 meV left. The size correction (after Kumagai and Oba) uses a static permittivity of 9.5. Of the structures in PBEsol, 16 began from random distortions, at charges of +2, +1, 0 and −1. Where PBEsol left other forms near the best there, the lowest few were relaxed in r²SCAN too. That stage found no clearly lower state that is counted.", "Only the nearest neighbours are listed, so longer bonds may be left out.", "Every value leaves out spin–orbit coupling, which in r²SCAN narrows the host's gap by 0.02 eV (1%).", "The host was relaxed with its symmetry kept. On a coarser k-mesh that both codes took, VASP's gap with the supercell's PAW files differs from our DFT code's in HSE06 by +0.004 eV (+0.2%), and in DD-RSH-CAM by +0.014 eV (+0.6%).", "DD-RSH-CAM's share of exact exchange comes from the electronic permittivity in r²SCAN, and wasn't made self-consistent. Fitted to the screening in the random-phase approximation on r²SCAN's bands, its inverse range is 1.23 Å⁻¹.", "The search can still miss a lower structure. In 91 settled defects of a random sample, twelve further random starting structures at each charge that they held lowered the least energy at some Fermi level by over 0.1 eV in 11, in r²SCAN's first supercell. The median of those falls was 0.4 eV (17% of the gap), and the largest 1.9 eV. Counting unstable charges too, 27 of 424 states fell by over 0.1 eV. This record's values include no such further random structures.", "To scale any error here, 0.1 eV is 4.4% of this crystal's gap in HSE06. The tests and other runs of ours that the methods' notes cite mostly used earlier builds of the programs."], "on r²SCAN": ["Aligned by the mean electrostatic potential, HSE06's valence-band top lies 0.30 eV below r²SCAN's, and its conduction-band bottom 0.05 eV above r²SCAN's, whose gap is 1.93 eV with the supercell's settings. Unless it is said below, a deep level stays put while those edges move, so its depth changes by that edge's shift.", "With r²SCAN, VASP also relaxed the states that are stable or nearly so in a larger supercell, of 128 atoms whose images lie 15.5 Å apart, and corrected them likewise. That changed their energies by +0.06 eV at +1, +0.07 eV at 0 and −0.02 eV at −1. One more state was run in that cell, but at a charge of +2, a carrier that was held in the first cell didn't stay localised there by our test, which can be too strict, so its energy is less sure. The results include those changes, while the structures and the relaxation that follows a capture are the first cell's. Any other charge takes the change of the nearest one that was repeated. Counting from the valence-band top, the first cell alone gave (+1/0) at 0.39 eV; (0/−1) at 1.07 eV.", "At a charge of −1, it has 4 Al at 2.39 Å, where P had 4 Al at 2.37 Å. At a charge of 0, with one unpaired electron and 41% of the atoms' spin on one Ge, it has 4 Al at 2.41 to 2.49 Å, where P had 4 Al at 2.37 Å. At a charge of +1, with two unpaired electrons and 43% of the atoms' spin on one Ge, it has 4 Al at 2.45 to 2.57 Å, where P had 4 Al at 2.37 Å.", "The atoms then move, by 1.5 amu^½ Å in mass-weighted distance, and give 0.32 eV to phonons, so the emission peaks at 0.99 eV. Of that relaxation, 0.07 eV is the correction for the cell's size, mostly for the ions' polarisation beyond it. The motion and its forces are only those within the cell. By the forces that set off that motion, the phonons' mean energy is 44 meV, and so the Huang–Rhys factor is 7.2. That makes the band 0.28 eV wide at half its height in the cold, and 0.33 eV at 300 K. The two states' parabolas cross 0.78 eV up, which is the classical barrier to capture without light. Any error in HSE06's gap passes into these energies. Stiff modes rule the phonons' mean energy, so the Huang–Rhys factor is a lower bound. In our tests of an earlier version of this method in GaN, emission peaks were 0.15 to 0.9 eV too low, or 4 to 26% of its gap.", "The spin isn't settled, since in the first supercell, with no unpaired electrons the charge of +1 lies only about 0.01 eV higher than with two.", "With the Fermi level less than 0.04 eV below the conduction-band bottom its energy is below zero, so it would form until it had pushed the Fermi level back.", "The chemical potentials rest on energies at 0 K in r²SCAN, by our DFT code, of the elements, the host and any competing phases, each relaxed within its symmetry and searched for lower magnetic states in small cells. Those phases were picked from lists of known and predicted crystals by earlier calculations and learned potentials' estimates, so one may have been missed. Unmeasured cells that seem to be only the host with a little of the guest weren't counted."], "on HSE06": ["Our DFT code then relaxed the perfect cell and six of the defect's structures in HSE06, on the same lattice. The perfect cell's atoms hardly moved. The valence-band top is the perfect cell's highest level, moved by HSE06's step from its k-point to the true top, and the gap of 2.3 eV is HSE06's by our DFT code.", "At each structure's end our DFT code searched for a lower electronic state, with the net spin free. The atoms were held in that search, so it can miss a state that is lower only once they have moved. For the states that count it found none more than 0.03 eV lower.", "With r²SCAN, VASP also relaxed the states that are stable or nearly so in a larger supercell, of 128 atoms whose images lie 15.5 Å apart, and corrected them likewise. That changed their energies by +0.06 eV at +1, +0.07 eV at 0 and −0.02 eV at −1. One more state was run in that cell, but at a charge of +2, a carrier that was held in the first cell didn't stay localised there by our test, which can be too strict, so its energy is less sure. HSE06 wasn't run in that cell, and its energies at those charges are given the same changes. Any other charge takes the change of the nearest one that was repeated.", "As the Fermi level rises through the gap, the defect's charge goes from +1 to 0, then −1. (+1/0) lies 0.33 eV above the valence-band top and 1.95 eV below the conduction-band bottom. (0/−1) lies 0.87 eV above the valence-band top and 1.42 eV below the conduction-band bottom.", "Counting from the valence-band top, the study from r²SCAN's energies, in the same gap, has (+1/0) at 0.41 eV; (0/−1) at 0.97 eV.", "At a charge of −1, it has 4 Al at 2.39 Å, where P had 4 Al at 2.37 Å. At a charge of 0, with one unpaired electron and 37% of the atoms' spin on one Ge, it has 4 Al at 2.41 to 2.51 Å, where P had 4 Al at 2.37 Å. At a charge of +1, with two unpaired electrons and 38% of the atoms' spin on one Ge, it has 4 Al at 2.46 to 2.62 Å, where P had 4 Al at 2.37 Å.", "The defect's own relaxation in HSE06 gained 0.15 eV at +3, 0.07 eV at +2, 0.02 eV at +1, 0.01 eV at 0 and 0.00 eV at −1.", "At a charge of 0 the defect can capture an electron from the conduction-band bottom, which frees 1.42 eV. The atoms then move, by 1.8 amu^½ Å in mass-weighted distance, and give 0.41 eV to phonons, so the emission peaks at 1.01 eV. Of that relaxation, 0.07 eV is the correction for the cell's size, mostly for the ions' polarisation beyond it. The motion and its forces are only those within the cell. By the forces that set off that motion, the phonons' mean energy is 43 meV, and so the Huang–Rhys factor is 9.5. That makes the band 0.31 eV wide at half its height in the cold, and 0.38 eV at 300 K. The two states' parabolas cross 0.62 eV up, which is the classical barrier to capture without light. Any error in HSE06's gap passes into these energies. Stiff modes rule the phonons' mean energy, so the Huang–Rhys factor is a lower bound. This hybrid's light, as it's calculated here, wasn't checked against measurement."], "on DD-RSH-CAM": ["Our DFT code then relaxed the perfect cell and six of the defect's structures in DD-RSH-CAM, on the same lattice. The perfect cell's atoms hardly moved. The valence-band top is the perfect cell's highest level, moved by DD-RSH-CAM's step from its k-point to the true top, and the gap of 2.5 eV is DD-RSH-CAM's by our DFT code. DD-RSH-CAM's share of exact exchange falls from 100% at short range to 14% at long range, which is the inverse of the crystal's electronic permittivity, and is half way between at 0.4 Å.", "At each structure's end our DFT code searched for a lower electronic state, with the net spin free. The atoms were held in that search, so it can miss a state that is lower only once they have moved. For the states that count it found none more than 0.03 eV lower.", "With r²SCAN, VASP also relaxed the states that are stable or nearly so in a larger supercell, of 128 atoms whose images lie 15.5 Å apart, and corrected them likewise. That changed their energies by +0.06 eV at +1, +0.07 eV at 0 and −0.02 eV at −1. One more state was run in that cell, but at a charge of +2, a carrier that was held in the first cell didn't stay localised there by our test, which can be too strict, so its energy is less sure. DD-RSH-CAM wasn't run in that cell, and its energies at those charges are given the same changes. Any other charge takes the change of the nearest one that was repeated.", "Counting from the valence-band top, the study from r²SCAN's energies, in HSE06's gap of 2.3 eV, has (+1/0) at 0.41 eV; (0/−1) at 0.97 eV.", "At a charge of −1, it has 4 Al at 2.39 Å, where P had 4 Al at 2.37 Å. At a charge of 0, with one unpaired electron and 37% of the atoms' spin on one Ge, it has 4 Al at 2.42 to 2.52 Å, where P had 4 Al at 2.37 Å. At a charge of +1, with two unpaired electrons and 38% of the atoms' spin on one Ge, it has 4 Al at 2.47 to 2.63 Å, where P had 4 Al at 2.37 Å.", "At a charge of +3 it can rearrange, but the best such structure that was found misses being stable by 0.57 eV where it comes nearest: it has 2 Al at 2.50 Å, where P had 4 Al at 2.37 Å (of which 2 Al are now 3.21 to 3.24 Å away), and lies 0.6 Å off the site.", "The defect's own relaxation in DD-RSH-CAM gained 0.15 eV at +3, 0.07 eV at +2, 0.02 eV at +1, 0.01 eV at 0 and 0.00 eV at −1.", "Of that relaxation, 0.07 eV is the correction for the cell's size, mostly for the ions' polarisation beyond it. The motion and its forces are only those within the cell. By the forces that set off that motion, the phonons' mean energy is 43 meV, and so the Huang–Rhys factor is 9.7. That makes the band 0.32 eV wide at half its height in the cold, and 0.38 eV at 300 K. The two states' parabolas cross 0.68 eV up, which is the classical barrier to capture without light. Any error in DD-RSH-CAM's gap passes into these energies. Stiff modes rule the phonons' mean energy, so the Huang–Rhys factor is a lower bound. This hybrid's light, as it's calculated here, wasn't checked against measurement."]}, "run_times": ["HSE06 single point, with a search for lower states, in our DFT code, 2 runs (54 atoms): 66 to 317 s each on 8 vCPUs (AMD EPYC, Intel Xeon).", "HSE06 relaxation, with a search for lower states, in our DFT code, 7 runs (54 atoms): 26 to 245 s each on 8 vCPUs (AMD EPYC).", "HSE06 band edges of the host in our DFT code (2 atoms): 4 s on 16 vCPUs (AMD EPYC).", "DD-RSH-CAM single point, with a search for lower states, in our DFT code, 2 runs (54 atoms): 35 to 87 s each on 8 vCPUs (AMD EPYC).", "DD-RSH-CAM relaxation, with a search for lower states, in our DFT code, 7 runs (54 atoms): 34 to 325 s each on 8 vCPUs (AMD EPYC, Intel Xeon).", "DD-RSH-CAM band edges of the host in our DFT code (2 atoms): 5 s on 16 vCPUs (AMD EPYC).", "HSE06 single point of a reference in our DFT code, 2 runs (2 to 4 atoms): 9 to 16 s each on 8 vCPUs (AMD EPYC).", "r²SCAN single point, with a search for lower states, in our DFT code, 4 runs (54 atoms): 24 to 43 s each on 8 vCPUs (AMD EPYC).", "r²SCAN single point of a reference in our DFT code, 2 runs (2 to 4 atoms): 3 to 4 s each on 8 vCPUs (AMD EPYC).", "G₀W₀ of the host in our DFT code (2 atoms): 8 s on 16 vCPUs (AMD EPYC).", "G₀W₀ of a doped supercell in our DFT code (54 atoms): 25 s on 16 vCPUs (AMD EPYC)."]}